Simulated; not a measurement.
{"compound": "Lu(C9H15O2)3(bipy)", "formula": "C37H53LuN2O6", "g_per_mol": 796.8, "ligands_with_charges_guessed_from_their_bond_lengths": {"C9H15O2": "CC(C)C(=O)C=C([O-])C(C)C, bound by 2 O in the start", "bipy": "c1ccnc(c1)-c1ccccn1, bound by 2 N in the start"}, "crystal": "This packing is hypothetical. The start is the measured structure of Er(C9H15O2)3(bipy) (at 293 K, P. Martin-Ramos et al., 2013, doi:10.1039/C3TC30686K; COD 7233509), with its Er replaced by Lu. A real crystal of the compound, if there is one, may pack or join in another way, which would probably make it less volatile. As it's used here, it's in P-1 and is made of molecules, with 4 C37H53LuN2O6 in a primitive cell.", "method": "Plane-wave PAW DFT in VASP 6.6.1, at 520 eV, without spin–orbit coupling. rev-vdW-DF2 relaxed the crystal, with its cell and in its starting symmetry unless a mode at Γ proved clearly unstable, and the free molecule. r²SCAN-D4, r²SCAN+rVV10 and, in all but the dearest crystals, PBE0-D4 are single points on those structures. The compound is taken to stay this crystal and to evaporate whole: melting, other crystal forms, the loss of a ligand and decomposition weren't calculated, so a value doesn't show that it can be sublimed. Each molecule is in a cube that keeps it over 9 Å from its images, with a dipole correction. The crystal's k-mesh is 2×1×1 for its energies, in a primitive cell of 12.9×16.8×17.2 Å, and repeats over at least 10.5 Å for its relaxation. PBE0's exact exchange is cut off at 7 Å in both phases. No larger or smaller molecule was tried in the vapour. Its vibrations weren't calculated, so it has no vapour pressure, and the crystal's stability is untested.", "known_errors": ["In a check against measurements, rev-vdW-DF2 met our marks for enthalpies and temperatures, but missed our mark for changes between like compounds. They're mostly halides, carbonyls, cyclopentadienyls and β-diketonates, with no amide or alkoxide. Some vibrations, single points and gases' shapes were redone after its first scores.", "On 69 measured crystals the enthalpy's mean error was 13% in rev-vdW-DF2, 13% in r²SCAN-D4, 19% in r²SCAN+rVV10 and 11% in PBE0-D4, with biases of +8%, +3%, +17% and +3%. Part of that is the measurements', as two of one compound differ by 13% on average, in the 39 that have several. In rev-vdW-DF2 the change between 92 like pairs was off by 14 kJ/mol (81% of its mean size), with the right sign in 40 of the 53 changes of 10 kJ/mol or more.", "On 29, the kelvins at which a measured pressure is reached were off by 8%, 12%, 8% and 12%, in that order of methods, and the pressures by a mean 1.0, 1.6, 1.0 and 1.7 powers of ten. For the 16 metal-organics, hypothetical packings included, log10 of the calculated pressure over the measured one averaged +1.2, +1.9, +0.1 and +2.4, and 9 M(acac)3's entropies of sublimation were 12 to 20% too high, which r²SCAN+rVV10's high enthalpies offset.", "Hypothetical packings were off by 24% in 25 enthalpies and 15% in 6 temperatures, in rev-vdW-DF2. The worst temperature, ZrBr4's, was off by -44%.", "A second DFT program, our DFT code, repeated 44 early crystals' static energies on the same structures. It differed by a mean 1.5% in r²SCAN+rVV10, but was always lower in rev-vdW-DF2: by 4 to 7% for compounds with carbon, and by up to 18% for halides.", "In small crystals, 680 eV (six tested) or finer grids (five) moved the static energies by 0.6% at most. Another 3 Å on the least vacuum and the mesh's least repeat (eleven) moved them by up to 0.3%, or 2% in SbI3. A larger cell for the vibrations moved six crystals' entropies by up to 1.6%, and their lowest optical modes by up to 7%, but in 39 whose first cell had forces of over 0.04 eV/Å it moved the entropy by up to 6%, and in 17 of those a low mode by 10 to 58%. ", "For a random 30 early molecules of over 35 atoms, a longer search of the gas's shapes, from another seed, gained at most 0.6 kJ/mol (0.3% of the static energy). "], "spin": {"net_unpaired_electrons": "0", "about": "No other spin of the crystal's own molecule was calculated. The 4f shell of Lu is held in the core, and isn't counted."}, "sublimation": [{"change": "Lu(C9H15O2)3(bipy), crystal → Lu(C9H15O2)3(bipy), gas", "static_energy_kJ_per_mol": {"rev-vdW-DF2": 188.4, "r²SCAN-D4": 168.3, "r²SCAN+rVV10": 197.6, "PBE0-D4": 160.5, "range": "37.1 kJ/mol, 21% of their mean size"}, "enthalpy_at_298_K_kJ_per_mol_guessed_as_2RT_less": {"rev-vdW-DF2": 183.5, "r²SCAN-D4": 163.3, "r²SCAN+rVV10": 192.6, "PBE0-D4": 155.5, "range": "37.1 kJ/mol, 21% of their mean size"}}], "parts_of_the_first_static_energy_kJ_per_mol": {"parting_the_rigid_molecules_in_rev-vdW-DF2": 213.0, "their_relaxing_in_the_gas_in_rev-vdW-DF2": -24.5, "the_D4_term_of_r²SCAN-D4": 123.7, "the_D4_term_of_PBE0-D4": 199.8}, "in_rev-vdW-DF2": {"mean_bonds_Å": {"relaxed_crystal": {"Lu–O": 2.263, "Lu–N": 2.516}, "gas": {"Lu–O": 2.253, "Lu–N": 2.512}}, "crystal": {"density_g_per_cm3": 1.43, "short_contacts_between_molecules_Å": {"O···H": 2.33, "C···H": 2.64, "H···H": 2.13, "Lu···C": 4.2}, "space_group": "P-1", "hall_symbol": "-P 1", "cell_Å_and_degrees": [12.865, 16.757, 17.235, 91.164, 91.943, 94.446], "fractional_sites": "Lu 0.1617 0.1614 0.8406; Lu 0.6369 0.3329 0.3332; O 0.1955 0.1678 0.7120; O 0.3393 0.1910 0.8354; O 0.0521 0.2490 0.7938; O 0.1915 0.2721 0.9168; O 0.0357 0.1457 0.9282; O 0.0409 0.0716 0.7857; O 0.6042 0.3031 0.2040; O 0.7936 0.3404 0.2795; O 0.4756 0.3722 0.3116; O 0.5698 0.3448 0.4507; O 0.5447 0.2122 0.3359; O 0.7383 0.2547 0.4051; N 0.2443 0.0312 0.8292; N 0.2391 0.1103 0.9646; N 0.6549 0.4692 0.2762; N 0.7482 0.4399 0.4107; C 0.3440 0.8899 0.8107; C 0.3480 0.0701 0.0991; C 0.2831 0.9180 0.7502; C 0.2797 0.1306 0.1012; C 0.3531 0.9332 0.8808; C 0.3593 0.0290 0.0293; C 0.3793 0.1670 0.7035; C 0.0458 0.3477 0.8947; C 0.8930 0.0700 0.8645; C 0.2354 0.9889 0.7620; C 0.2278 0.1490 0.0324; C 0.3020 0.0037 0.8885; C 0.3020 0.0495 0.9629; C 0.2768 0.1647 0.6718; C 0.4054 0.1821 0.7825; C 0.0087 0.3067 0.8257; C 0.1353 0.3286 0.9370; C 0.9418 0.1145 0.9275; C 0.9455 0.0496 0.7976; C 0.1846 0.2154 0.5532; C 0.2205 0.0698 0.5617; C 0.5480 0.2756 0.8426; C 0.5446 0.1278 0.8672; C 0.8257 0.2613 0.7819; C 0.9336 0.3587 0.7025; C 0.2891 0.3940 0.0148; C 0.1138 0.4476 0.0320; C 0.8820 0.2135 0.0247; C 0.9338 0.0789 0.0668; C 0.9336 0.9140 0.7328; C 0.8955 0.0368 0.6563; C 0.2605 0.1564 0.5835; C 0.5208 0.1914 0.8079; C 0.9097 0.3318 0.7848; C 0.1709 0.3734 0.0129; C 0.8828 0.1250 0.0015; C 0.8880 0.9960 0.7349; C 0.6805 0.6153 0.2012; C 0.8858 0.5513 0.4923; C 0.6054 0.5558 0.1744; C 0.8522 0.4791 0.5257; C 0.7420 0.6008 0.2667; C 0.8489 0.5671 0.4179; C 0.7617 0.3451 0.1434; C 0.3884 0.3573 0.4300; C 0.6228 0.1448 0.4400; C 0.5961 0.4837 0.2132; C 0.7844 0.4250 0.4824; C 0.7261 0.5274 0.3038; C 0.7783 0.5107 0.3789; C 0.6552 0.3186 0.1429; C 0.8264 0.3479 0.2109; C 0.3923 0.3714 0.3500; C 0.4786 0.3484 0.4770; C 0.5408 0.1575 0.3864; C 0.7194 0.1906 0.4429; C 0.5794 0.3881 0.0291; C 0.4959 0.2538 0.0688; C 0.9890 0.2835 0.2423; C 0.9885 0.4350 0.2432; C 0.3024 0.4767 0.2777; C 0.2806 0.3320 0.2322; C 0.4857 0.4377 0.5928; C 0.5546 0.3017 0.6037; C 0.4601 0.0248 0.3344; C 0.3466 0.1390 0.3572; C 0.8530 0.2254 0.5509; C 0.8966 0.1386 0.4378; C 0.5977 0.3062 0.0638; C 0.9444 0.3560 0.2042; C 0.2938 0.3890 0.3032; C 0.4715 0.3497 0.5649; C 0.4433 0.0990 0.3853; C 0.8099 0.1614 0.4913; H 0.3831 0.8348 0.8028; H 0.3917 0.0547 0.1515; H 0.2732 0.8854 0.6947; H 0.2674 0.1639 0.1548; H 0.3983 0.9113 0.9295; H 0.4111 0.9806 0.0270; H 0.4427 0.1626 0.6636; H 0.0020 0.3965 0.9153; H 0.8121 0.0466 0.8696; H 0.1860 0.0133 0.7170; H 0.1745 0.1965 0.0302; H 0.1104 0.2074 0.5833; H 0.1687 0.2061 0.4902; H 0.2172 0.2777 0.5631; H 0.2114 0.0623 0.4981; H 0.1436 0.0553 0.5866; H 0.2745 0.0264 0.5828; H 0.4933 0.2869 0.8886; H 0.5418 0.3220 0.7987; H 0.6280 0.2813 0.8682; H 0.5237 0.0670 0.8431; H 0.4995 0.1358 0.9197; H 0.6285 0.1328 0.8838; H 0.7541 0.2786 0.7517; H 0.8058 0.2416 0.8405; H 0.8542 0.2099 0.7506; H 0.8610 0.3725 0.6714; H 0.9676 0.3102 0.6704; H 0.9887 0.4123 0.7031; H 0.3089 0.4404 0.9722; H 0.3306 0.3410 0.0004; H 0.3167 0.4174 0.0727; H 0.1258 0.4929 0.9869; H 0.1444 0.4749 0.0878; H 0.0293 0.4338 0.0371; H 0.8448 0.2481 0.9791; H 0.9625 0.2403 0.0347; H 0.8394 0.2199 0.0785; H 0.9277 0.0138 0.0547; H 0.8971 0.0899 0.1224; H 0.0173 0.0991 0.0734; H 0.0176 0.9211 0.7219; H 0.8951 0.8752 0.6862; H 0.9237 0.8834 0.7883; H 0.9779 0.0528 0.6439; H 0.8547 0.0922 0.6564; H 0.8608 0.9968 0.6092; H 0.3370 0.1692 0.5572; H 0.5675 0.1826 0.7563; H 0.8812 0.3822 0.8182; H 0.1540 0.3288 0.0588; H 0.8015 0.0996 0.9907; H 0.8051 0.9874 0.7502; H 0.6908 0.6723 0.1718; H 0.9400 0.5949 0.5239; H 0.5545 0.5647 0.1239; H 0.8786 0.4645 0.5842; H 0.8003 0.6476 0.2885; H 0.8737 0.6232 0.3907; H 0.7982 0.3540 0.0876; H 0.3137 0.3595 0.4581; H 0.6132 0.0932 0.4778; H 0.5381 0.4354 0.1951; H 0.7565 0.3673 0.5052; H 0.6525 0.4267 0.0277; H 0.5235 0.4194 0.0635; H 0.5466 0.3805 0.9694; H 0.5092 0.1948 0.0923; H 0.4565 0.2444 0.0112; H 0.4423 0.2815 0.1078; H 0.9560 0.2271 0.2140; H 0.9688 0.2819 0.3039; H 0.0743 0.2862 0.2386; H 0.9670 0.4365 0.3046; H 0.9573 0.4867 0.2143; H 0.0743 0.4416 0.2410; H 0.3734 0.4890 0.2445; H 0.3062 0.5187 0.3278; H 0.2346 0.4889 0.2401; H 0.2160 0.3478 0.1933; H 0.2646 0.2695 0.2499; H 0.3531 0.3355 0.1998; H 0.4855 0.4421 0.6566; H 0.4242 0.4732 0.5688; H 0.5612 0.4652 0.5740; H 0.6330 0.3300 0.5940; H 0.5519 0.2399 0.5801; H 0.5434 0.2998 0.6667; H 0.3904 0.9819 0.3337; H 0.5278 0.9937 0.3551; H 0.4743 0.0426 0.2742; H 0.3565 0.1594 0.2973; H 0.3338 0.1921 0.3934; H 0.2771 0.0965 0.3582; H 0.9168 0.2031 0.5865; H 0.7924 0.2429 0.5902; H 0.8842 0.2792 0.5211; H 0.9262 0.1913 0.4056; H 0.8686 0.0912 0.3953; H 0.9620 0.1166 0.4722; H 0.6506 0.2763 0.0250; H 0.9628 0.3564 0.1421; H 0.2259 0.3793 0.3405; H 0.3929 0.3245 0.5801; H 0.4328 0.0790 0.4456; H 0.7803 0.1076 0.5221"}, "gas": {"Lu(C9H15O2)3(bipy)": {"search": "The learned potential OrbMol-v2 relaxed 40 shaken starts, with any groups turned, and no other isomer tried. DFT relaxed the shape that it has in the crystal's start, and the potential's lowest. The second ended lower, by 5.4 kJ/mol.", "ligand_atoms_at_bonding_distance": "Lu has 2 N and 6 O", "dipole_D": 5.89, "structure_Å": "Lu 0.026 0.030 0.059; O 1.801 -1.234 0.598; O -0.760 -2.115 0.117; O 0.936 1.111 1.797; O -1.603 0.043 1.598; O -0.840 2.091 -0.280; O 1.670 1.173 -0.958; N 0.466 -1.026 -2.184; N -1.939 -0.145 -1.484; C 0.977 -2.533 -4.469; C -4.251 -0.563 -2.977; C 2.015 -2.181 -3.609; C -4.297 0.172 -1.795; C -0.316 -2.113 -4.173; C -3.031 -1.077 -3.404; C 1.108 -3.506 0.587; C -0.770 1.302 3.436; C 1.039 3.456 -0.773; C 1.711 -1.424 -2.478; C -3.113 0.358 -1.083; C -0.543 -1.355 -3.017; C -1.884 -0.853 -2.631; C 2.050 -2.477 0.762; C -0.247 -3.271 0.275; C 0.522 1.539 2.923; C -1.750 0.553 2.763; C -0.315 3.242 -0.453; C 1.953 2.416 -1.025; C 3.808 -2.133 2.502; C 4.458 -2.393 0.074; C -2.366 -4.330 1.091; C -1.697 -4.507 -1.340; C 1.700 3.734 3.064; C 2.848 1.626 3.858; C -4.265 0.615 2.568; C -3.108 -1.218 3.864; C -2.044 4.374 0.976; C -2.212 4.433 -1.547; C 3.747 2.126 -2.756; C 4.329 2.254 -0.296; C 3.477 -2.825 1.173; C -1.194 -4.456 0.110; C 1.512 2.366 3.738; C -3.073 0.266 3.465; C -1.260 4.434 -0.340; C 3.390 2.755 -1.404; H 1.170 -3.128 -5.363; H -5.155 -0.732 -3.566; H 3.045 -2.484 -3.802; H -5.230 0.598 -1.422; H -1.137 -2.377 -4.839; H -2.977 -1.647 -4.331; H 1.433 -4.537 0.736; H -1.011 1.694 4.425; H 1.386 4.485 -0.881; H 2.480 -1.109 -1.771; H -3.083 0.926 -0.153; H 3.706 -1.044 2.390; H 4.839 -2.364 2.812; H 3.125 -2.458 3.303; H 4.379 -1.307 -0.094; H 4.251 -2.911 -0.877; H 5.494 -2.623 0.368; H -2.906 -3.388 0.905; H -2.016 -4.321 2.135; H -3.068 -5.169 0.968; H -0.862 -4.595 -2.054; H -2.257 -3.587 -1.573; H -2.369 -5.368 -1.486; H 2.442 4.336 3.614; H 0.756 4.300 3.030; H 2.050 3.600 2.029; H 3.572 2.226 4.431; H 3.261 1.435 2.856; H 2.726 0.655 4.364; H -4.258 -0.019 1.668; H -4.238 1.670 2.251; H -5.212 0.442 3.103; H -2.278 -1.469 4.542; H -3.019 -1.847 2.966; H -4.055 -1.461 4.371; H -1.371 4.388 1.847; H -2.629 3.443 1.024; H -2.734 5.229 1.054; H -1.658 4.503 -2.496; H -2.911 5.282 -1.490; H -2.799 3.501 -1.561; H 3.645 1.031 -2.702; H 4.786 2.365 -3.032; H 3.084 2.491 -3.556; H 4.194 1.170 -0.154; H 4.114 2.747 0.665; H 5.380 2.450 -0.559; H 3.543 -3.919 1.304; H -0.634 -5.381 0.328; H 1.087 2.520 4.745; H -3.116 0.884 4.379; H -0.656 5.358 -0.365; H 3.479 3.853 -1.483"}}}, "run_times": ["r²SCAN single point on a molecule, to choose its spin, in VASP (99 atoms): 162 s on 32 vCPUs (AMD EPYC).", "rev-vdW-DF2 relaxation of a crystal and its cell in VASP, 2 runs (396 atoms): 4,401 to 10,911 s each on 32 vCPUs (AMD EPYC).", "single points on a crystal, up to r²SCAN+rVV10, in VASP (396 atoms): 3,263 s on 32 vCPUs (Intel Xeon).", "single points on a crystal, up to PBE0, in VASP (396 atoms): 13,487 s on 32 vCPUs (AMD EPYC).", "rev-vdW-DF2 single point on a molecule in its crystal's shape, in VASP, 2 runs (99 atoms): 242 to 278 s each on 32 vCPUs (AMD EPYC).", "a search of a molecule's shapes, with the learned potential OrbMol-v2 (99 atoms): 902 s on 8 vCPUs (AMD EPYC).", "rev-vdW-DF2 relaxation of a molecule in VASP, 2 runs (99 atoms): 3,010 to 3,282 s each on 32 vCPUs (AMD EPYC, Intel Xeon).", "single points on a molecule, up to r²SCAN+rVV10, in VASP (99 atoms): 1,471 s on 32 vCPUs (AMD EPYC).", "single points on a molecule, up to PBE0, in VASP (99 atoms): 2,477 s on 32 vCPUs (Intel Xeon)."]}